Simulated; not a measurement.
{"formula": "BaRhV2O8", "space_group": "P-3", "property": "a calculation that gave no result", "of": {"calculation": "magnetocrystalline anisotropy", "settings": {"functional": "r2SCAN", "self-consistent": false}}, "method": {"name": "magnetocrystalline anisotropy, for the crystal as relaxed in r²SCAN", "program": "dft"}, "notes": ["The remaining notes are on the crystal's structure and ground state.", "r²SCAN can choose the wrong magnetic order, or give one to a crystal that really has none."], "caution": "The crystal's structure or ground state is in some doubt; see the notes after the results.", "structure": {"cell": {"a": 5.223, "c": 7.322}, "sites": [["Ba", "1a", 0, 0, 0], ["Rh", "1b", 0, 0, 0.5], ["V", "2d", "1/3", "2/3", 0.2743], ["O", "2d", "1/3", "2/3", 0.0485], ["O", "6g", 0.0521, 0.3186, 0.3365]], "relaxed_in": "r²SCAN", "starting_structure": "a calculated one from the Alexandria database"}, "ground_state": {"method": "r²SCAN", "program": "dft", "energy_above_hull_meV_per_atom": 66, "magnetic_order": "antiferromagnetic", "kind_of_order_is_decided_in_this_method": false}, "notes_on_the_results": {"notes": ["The anisotropy is not settled, since the spins' response to spin–orbit coupling could not be solved in second variation. Self-consistent runs, which don't need that response, weren't made.", "The remaining notes are on the crystal's structure and ground state.", "The magnetic order is undecided, since the lowest states are too close to rank with confidence.", "The gap depends on the order: in r²SCAN and on the same k-points, another state, with a net moment of 1.0 μB per formula unit, has a gap that is 0.07 eV narrower.", "Without a U, the gap in r²SCAN of a compound with moments on an open d shell can be several times too narrow.", "The ground state leaves out spin–orbit coupling, which is strong on Rh, and can change or remove the moments, and with them the order and any gap."]}, "run_times": {"this_calculation": ["r²SCAN single point with force-theorem magnetic anisotropy, stopped by an error (24 atoms, 50 k-points, spin-polarised): 39 s on 16 vCPUs (AMD EPYC).", "r²SCAN single point (24 atoms, 50 k-points, spin-polarised): 21 s on 16 vCPUs (AMD EPYC).", "pymatgen, Ewald sums of magnetic dipoles: 1 s on 4 vCPUs (AMD EPYC).", "Together these used 16 vCPU-minutes."]}}